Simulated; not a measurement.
{"formula": "Fe3Ga2", "space_group": "R-3m", "property": "magnetic ground state among collinear orders", "method": {"name": "r²SCAN", "program": "dft", "known_error": "On metals of V to Ni other than oxides and halides in our tests, it told rightly whether a magnet has a net moment or is an antiferromagnet in 82 of 96, made strong magnets' net moments 14% too large on average, and gave moments to 13 of 22 that have no magnetic order. Its competing phases and elements may have used one too. Put on one zero, their energies agreed within 0.13 meV per atom in nine of ten, but about one magnetic run in fifty ended in another state."}, "notes": ["The moments are spins alone, and a site's is that within a sphere whose radius is about 0.4 of its atom's shortest bond.", "A label such as Ga1 counts that element's sites, in the structure's order.", "Moments that are too large can reverse the polarisation's sign, as they do in iron.", "r²SCAN puts the magnetic metals Cr, Fe and Co too low in energy beside many of their compounds, so one that has been made can seem unstable, most of all where that element is among its competing phases.", "In our tests r²SCAN made most magnetic metals' net moments too large, a few by over half. A weak moment can be several times too large, and even a large one may not be real."], "caution": "Some of these results are doubtful; see the notes after them.", "values": {"magnetic_order": "ferromagnetic", "kind_of_order_is_decided_in_this_method": true, "net_moment_μB_per_formula_unit": 6.53, "magnetisation_T": 1.11, "site_moments_μB": {"Fe": 2.42, "Ga1": -0.15, "Ga2": -0.12}, "spin_polarisation_at_fermi_level_percent": -35, "list_of_orders": [{"order": "parallel spins", "energy_meV_per_magnetic_atom": 0}, {"order": "spins opposed in none of the Fe–Fe pairs at 2.48 Å, none at 2.52 Å, none at 2.58 Å and all at 4.18 Å", "energy_meV_per_magnetic_atom": 13.4}, {"order": "spins opposed in none of the Fe–Fe pairs at 2.48 Å, none at 2.52 Å, all at 2.58 Å and all at 4.18 Å", "energy_meV_per_magnetic_atom": 122}, {"order": "spins opposed in none of the Fe–Fe pairs at 2.48 Å, none at 2.52 Å, all at 2.58 Å and none at 4.18 Å", "energy_meV_per_magnetic_atom": 126}]}, "structure": {"cell": {"a": 5.002, "c": 18.969}, "sites": [["Fe", "18h", 0.1651, 0.8349, 0.4435], ["Ga", "6c", 0, 0, 0.1039], ["Ga", "6c", 0, 0, 0.3317]], "relaxed_in": "r²SCAN", "starting_structure": "a calculated one, made by putting other elements into a structure from the Materials Project or the Crystallography Open Database and relaxing it with the learned potential PET-OMat"}, "ground_state": {"method": "r²SCAN", "program": "dft", "energy_above_hull_meV_per_atom": 64}, "notes_on_the_results": {"notes": ["By their coarse meshes of k-points, the list's energies can be several meV off.", "The polarisation is averaged over about 0.1 eV, and is negative since it favours the minority spin.", "Another structure of this formula, one from Alexandria in space group R-3m too but with its atoms arranged differently, lies 15 meV per atom below the crystal.", "This is the lowest state found from 11 collinear starts. The list's distances and energies, per Fe, are from rougher runs with fewer k-points, on the structure relaxed from parallel spins. With the two compared states relaxed and with the full k-points, the best other state lies 12.8 meV per Fe higher. The list leaves out further states, from +130 up."]}}